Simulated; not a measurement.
{"formula": "HfW2O8", "space_group": "P2_13", "property": "shifts of the vibrations at Γ with pressure", "method": {"name": "harmonic modes at Γ, from force constants by perturbation theory in r²SCAN, in cells with 2% less and more volume, with the shape and atoms relaxed", "program": "The DFT code, with our own scripts for the modes and their slopes", "known_error": "In our tests on 14 insulators without moments, half of 62 measured slopes, all under 10 cm⁻¹ per GPa, were met within 0.4, and nine in ten within 1.1."}, "notes": ["A Grüneisen parameter is −d ln ν/d ln V, and a slope is that times the frequency over the bulk modulus, both at zero pressure and 0 K.", "Under 50 cm⁻¹ neither a Grüneisen parameter nor a slope counts as a value, since a small error in the forces can change them much.", "In our tests, two codes' Grüneisen parameters differed by up to 0.15 for lines above 170 cm⁻¹, and mostly by up to 0.4 for those from 90 to 150, and none under 90 was compared. For a line near 90 cm⁻¹ that pressure softens fast, they were −5.9 and −4.4.", "Polar modes are taken at their transverse frequencies.", "The values leave out spin–orbit coupling.", "The remaining notes are on the crystal's structure and ground state.", "In a wide-gap oxide of Ti, V, Nb, Ta, Mo or W, the gap in r²SCAN is typically 0 to 15% below the measured edge of absorption, by our tests."], "values": {"highest_mode_slope_cm-1_per_GPa": 9.0, "highest_mode_gruneisen_parameter": 0.89, "least_gruneisen_parameter_of_modes_from_50_cm-1": -8.4, "modes": [{"frequency_cm-1": 39, "symmetry": "T", "allowed_in": "Raman and infrared", "gruneisen_parameter": null, "slope_cm-1_per_GPa": null, "kinetic_energy_and_motion": "W 48%, Hf 28%, O 24%; shifts WO₄ groups"}, {"frequency_cm-1": 40, "symmetry": "E", "allowed_in": "Raman", "gruneisen_parameter": null, "slope_cm-1_per_GPa": null, "kinetic_energy_and_motion": "W 46%, Hf 27%, O 27%; shifts WO₄ groups"}, {"frequency_cm-1": 55, "symmetry": "A", "allowed_in": "Raman", "gruneisen_parameter": -2.0, "slope_cm-1_per_GPa": -1.1, "kinetic_energy_and_motion": "W 71%, O 21%; shifts WO₄ groups"}, {"frequency_cm-1": 64, "symmetry": "T", "allowed_in": "Raman and infrared", "gruneisen_parameter": -4.6, "slope_cm-1_per_GPa": -2.8, "kinetic_energy_and_motion": "W 62%, O 31%; shifts WO₄ groups"}, {"frequency_cm-1": 68, "symmetry": "T", "allowed_in": "Raman and infrared", "gruneisen_parameter": -8.4, "slope_cm-1_per_GPa": -5.6, "kinetic_energy_and_motion": "O 66%, W 30%"}, {"frequency_cm-1": 72, "symmetry": "A", "allowed_in": "Raman", "gruneisen_parameter": 3.2, "slope_cm-1_per_GPa": 2.3, "kinetic_energy_and_motion": "W 73%, O 24%; shifts WO₄ groups"}, {"frequency_cm-1": 75, "symmetry": "T", "allowed_in": "Raman and infrared", "gruneisen_parameter": -6.7, "slope_cm-1_per_GPa": -4.9, "kinetic_energy_and_motion": "O 60%, W 31%"}, {"frequency_cm-1": 93, "symmetry": "T", "allowed_in": "Raman and infrared", "gruneisen_parameter": 2.2, "slope_cm-1_per_GPa": 2.0, "kinetic_energy_and_motion": "W 73%, O 27%; shifts WO₄ groups"}, {"frequency_cm-1": 97, "symmetry": "E", "allowed_in": "Raman", "gruneisen_parameter": -3.9, "slope_cm-1_per_GPa": -3.7, "kinetic_energy_and_motion": "O 57%, W 36%"}, {"frequency_cm-1": 103, "symmetry": "T", "allowed_in": "Raman and infrared", "gruneisen_parameter": -6.0, "slope_cm-1_per_GPa": -6.0, "kinetic_energy_and_motion": "O 74%, W 18%; turns WO₄ groups"}, {"frequency_cm-1": 120, "symmetry": "A", "allowed_in": "Raman", "gruneisen_parameter": -1.3, "slope_cm-1_per_GPa": -1.5, "kinetic_energy_and_motion": "O 53%, Hf 37%"}, {"frequency_cm-1": 129, "symmetry": "T", "allowed_in": "Raman and infrared", "gruneisen_parameter": -3.5, "slope_cm-1_per_GPa": -4.4, "kinetic_energy_and_motion": "O 82%; turns WO₄ groups"}, {"frequency_cm-1": 143, "symmetry": "E", "allowed_in": "Raman", "gruneisen_parameter": -1.9, "slope_cm-1_per_GPa": -2.6, "kinetic_energy_and_motion": "O 77%, Hf 20%; turns WO₄ groups"}, {"frequency_cm-1": 165, "symmetry": "T", "allowed_in": "Raman and infrared", "gruneisen_parameter": -0.7, "slope_cm-1_per_GPa": -1.2, "kinetic_energy_and_motion": "O 64%, Hf 26%"}, {"frequency_cm-1": 169, "symmetry": "T", "allowed_in": "Raman and infrared", "gruneisen_parameter": 0.6, "slope_cm-1_per_GPa": 0.9, "kinetic_energy_and_motion": "O 51%, W 36%"}, {"frequency_cm-1": 170, "symmetry": "E", "allowed_in": "Raman", "gruneisen_parameter": 1.35, "slope_cm-1_per_GPa": 2.2, "kinetic_energy_and_motion": "W 46%, O 40%; shifts WO₄ groups"}, {"frequency_cm-1": 175, "symmetry": "T", "allowed_in": "Raman and infrared", "gruneisen_parameter": 1.87, "slope_cm-1_per_GPa": 3.2, "kinetic_energy_and_motion": "Hf 43%, W 30%, O 27%"}, {"frequency_cm-1": 180, "symmetry": "T", "allowed_in": "Raman and infrared", "gruneisen_parameter": -0.83, "slope_cm-1_per_GPa": -1.5, "kinetic_energy_and_motion": "O 62%, Hf 30%"}, {"frequency_cm-1": 196, "symmetry": "T", "allowed_in": "Raman and infrared", "gruneisen_parameter": -0.18, "slope_cm-1_per_GPa": -0.3, "kinetic_energy_and_motion": "O 47%, Hf 39%"}, {"frequency_cm-1": 209, "symmetry": "A", "allowed_in": "Raman", "gruneisen_parameter": -1.11, "slope_cm-1_per_GPa": -2.3, "kinetic_energy_and_motion": "O 50%, Hf 46%"}, {"frequency_cm-1": 214, "symmetry": "E", "allowed_in": "Raman", "gruneisen_parameter": 0.37, "slope_cm-1_per_GPa": 0.8, "kinetic_energy_and_motion": "O 63%, Hf 26%"}, {"frequency_cm-1": 218, "symmetry": "A", "allowed_in": "Raman", "gruneisen_parameter": -1.18, "slope_cm-1_per_GPa": -2.5, "kinetic_energy_and_motion": "O 97%; turns WO₄ groups"}, {"frequency_cm-1": 219, "symmetry": "T", "allowed_in": "Raman and infrared", "gruneisen_parameter": -0.1, "slope_cm-1_per_GPa": -0.2, "kinetic_energy_and_motion": "O 73%, Hf 17%"}, {"frequency_cm-1": 239, "symmetry": "T", "allowed_in": "Raman and infrared", "gruneisen_parameter": 0.03, "slope_cm-1_per_GPa": 0.1, "kinetic_energy_and_motion": "O 71%, Hf 17%"}, {"frequency_cm-1": 286, "symmetry": "A", "allowed_in": "Raman", "gruneisen_parameter": -0.29, "slope_cm-1_per_GPa": -0.8, "kinetic_energy_and_motion": "O 87%; bends WO₄ groups"}, {"frequency_cm-1": 287, "symmetry": "E", "allowed_in": "Raman", "gruneisen_parameter": -0.67, "slope_cm-1_per_GPa": -1.9, "kinetic_energy_and_motion": "O 83%, W 16%; bends WO₄ groups"}, {"frequency_cm-1": 287, "symmetry": "T", "allowed_in": "Raman and infrared", "gruneisen_parameter": -0.09, "slope_cm-1_per_GPa": -0.2, "kinetic_energy_and_motion": "O 65%, W 32%; bends WO₄ groups"}, {"frequency_cm-1": 295, "symmetry": "T", "allowed_in": "Raman and infrared", "gruneisen_parameter": -0.44, "slope_cm-1_per_GPa": -1.3, "kinetic_energy_and_motion": "O 94%; bends WO₄ groups"}, {"frequency_cm-1": 299, "symmetry": "T", "allowed_in": "Raman and infrared", "gruneisen_parameter": -0.51, "slope_cm-1_per_GPa": -1.5, "kinetic_energy_and_motion": "O 83%, W 16%; bends WO₄ groups"}, {"frequency_cm-1": 306, "symmetry": "T", "allowed_in": "Raman and infrared", "gruneisen_parameter": -0.32, "slope_cm-1_per_GPa": -0.9, "kinetic_energy_and_motion": "O 84%; bends WO₄ groups"}, {"frequency_cm-1": 310, "symmetry": "E", "allowed_in": "Raman", "gruneisen_parameter": -0.26, "slope_cm-1_per_GPa": -0.8, "kinetic_energy_and_motion": "O 89%; bends WO₄ groups"}, {"frequency_cm-1": 321, "symmetry": "T", "allowed_in": "Raman and infrared", "gruneisen_parameter": -0.41, "slope_cm-1_per_GPa": -1.3, "kinetic_energy_and_motion": "O 85%; bends WO₄ groups"}, {"frequency_cm-1": 331, "symmetry": "E", "allowed_in": "Raman", "gruneisen_parameter": -0.21, "slope_cm-1_per_GPa": -0.7, "kinetic_energy_and_motion": "O 85%; bends WO₄ groups"}, {"frequency_cm-1": 335, "symmetry": "T", "allowed_in": "Raman and infrared", "gruneisen_parameter": -0.21, "slope_cm-1_per_GPa": -0.7, "kinetic_energy_and_motion": "O 88%; bends WO₄ groups"}, {"frequency_cm-1": 341, "symmetry": "T", "allowed_in": "Raman and infrared", "gruneisen_parameter": -0.26, "slope_cm-1_per_GPa": -0.9, "kinetic_energy_and_motion": "O 93%; bends WO₄ groups"}, {"frequency_cm-1": 351, "symmetry": "A", "allowed_in": "Raman", "gruneisen_parameter": 0.47, "slope_cm-1_per_GPa": 1.6, "kinetic_energy_and_motion": "O 87%; bends WO₄ groups"}, {"frequency_cm-1": 362, "symmetry": "T", "allowed_in": "Raman and infrared", "gruneisen_parameter": 0.55, "slope_cm-1_per_GPa": 1.9, "kinetic_energy_and_motion": "O 93%; bends WO₄ groups"}, {"frequency_cm-1": 384, "symmetry": "T", "allowed_in": "Raman and infrared", "gruneisen_parameter": 0.6, "slope_cm-1_per_GPa": 2.2, "kinetic_energy_and_motion": "O 98%; bends WO₄ groups"}, {"frequency_cm-1": 389, "symmetry": "E", "allowed_in": "Raman", "gruneisen_parameter": 0.67, "slope_cm-1_per_GPa": 2.5, "kinetic_energy_and_motion": "O 99%; bends WO₄ groups"}, {"frequency_cm-1": 393, "symmetry": "T", "allowed_in": "Raman and infrared", "gruneisen_parameter": 0.64, "slope_cm-1_per_GPa": 2.4, "kinetic_energy_and_motion": "O 98%; bends WO₄ groups"}, {"frequency_cm-1": 756, "symmetry": "T", "allowed_in": "Raman and infrared", "gruneisen_parameter": 1.4, "slope_cm-1_per_GPa": 10.3, "kinetic_energy_and_motion": "O 90%; stretches W–O antisymmetrically"}, {"frequency_cm-1": 760, "symmetry": "E", "allowed_in": "Raman", "gruneisen_parameter": 1.39, "slope_cm-1_per_GPa": 10.3, "kinetic_energy_and_motion": "O 90%; stretches W–O antisymmetrically"}, {"frequency_cm-1": 771, "symmetry": "T", "allowed_in": "Raman and infrared", "gruneisen_parameter": 1.38, "slope_cm-1_per_GPa": 10.4, "kinetic_energy_and_motion": "O 89%; stretches W–O antisymmetrically"}, {"frequency_cm-1": 811, "symmetry": "E", "allowed_in": "Raman", "gruneisen_parameter": 1.37, "slope_cm-1_per_GPa": 10.8, "kinetic_energy_and_motion": "O 90%; stretches W–O antisymmetrically"}, {"frequency_cm-1": 813, "symmetry": "T", "allowed_in": "Raman and infrared", "gruneisen_parameter": 1.37, "slope_cm-1_per_GPa": 10.8, "kinetic_energy_and_motion": "O 90%; stretches W–O antisymmetrically"}, {"frequency_cm-1": 871, "symmetry": "A", "allowed_in": "Raman", "gruneisen_parameter": 0.88, "slope_cm-1_per_GPa": 7.4, "kinetic_energy_and_motion": "O 92%; stretches W–O"}, {"frequency_cm-1": 878, "symmetry": "T", "allowed_in": "Raman and infrared", "gruneisen_parameter": 0.83, "slope_cm-1_per_GPa": 7.1, "kinetic_energy_and_motion": "O 91%; stretches W–O"}, {"frequency_cm-1": 915, "symmetry": "T", "allowed_in": "Raman and infrared", "gruneisen_parameter": 0.58, "slope_cm-1_per_GPa": 5.1, "kinetic_energy_and_motion": "O 92%; stretches W–O antisymmetrically"}, {"frequency_cm-1": 941, "symmetry": "A", "allowed_in": "Raman", "gruneisen_parameter": 0.22, "slope_cm-1_per_GPa": 2.0, "kinetic_energy_and_motion": "O 92%; stretches W–O antisymmetrically"}, {"frequency_cm-1": 1009, "symmetry": "T", "allowed_in": "Raman and infrared", "gruneisen_parameter": 0.73, "slope_cm-1_per_GPa": 7.1, "kinetic_energy_and_motion": "O 94%; stretches W–O"}, {"frequency_cm-1": 1024, "symmetry": "T", "allowed_in": "Raman and infrared", "gruneisen_parameter": 0.75, "slope_cm-1_per_GPa": 7.4, "kinetic_energy_and_motion": "O 98%; stretches W–O"}, {"frequency_cm-1": 1037, "symmetry": "A", "allowed_in": "Raman", "gruneisen_parameter": 0.48, "slope_cm-1_per_GPa": 4.9, "kinetic_energy_and_motion": "O 97%; stretches W–O"}, {"frequency_cm-1": 1038, "symmetry": "T", "allowed_in": "Raman and infrared", "gruneisen_parameter": 0.63, "slope_cm-1_per_GPa": 6.4, "kinetic_energy_and_motion": "O 97%; stretches W–O"}, {"frequency_cm-1": 1042, "symmetry": "A", "allowed_in": "Raman", "gruneisen_parameter": 0.89, "slope_cm-1_per_GPa": 9.0, "kinetic_energy_and_motion": "O 100%; stretches W–O symmetrically"}], "bulk_modulus_GPa": 103}, "measured": ["Measured: bulk modulus 69 GPa (α, 298 K)."], "structure": {"cell": {"a": 9.171}, "sites": [["Hf", "4a", 0.2515, 0.2515, 0.2515], ["W", "4a", 0.5913, 0.5913, 0.5913], ["W", "4a", 0.8509, 0.8509, 0.8509], ["O", "4a", 0.4834, 0.4834, 0.4834], ["O", "4a", 0.7418, 0.7418, 0.7418], ["O", "12b", 0.038, 0.8069, 0.8178], ["O", "12b", 0.0446, 0.3028, 0.188]], "relaxed_in": "r²SCAN", "starting_structure": "a calculated one from the Materials Project"}, "ground_state": {"method": "r²SCAN", "program": "dft", "energy_above_hull_meV_per_atom": 40, "magnetic_order": "none"}, "notes_on_the_results": {"notes": ["A separate calculation of its harmonic spectrum, by frozen waves, found no imaginary mode at its own wavevectors."]}, "run_times": {"this_property": ["r²SCAN relaxation in a fixed cell, 3 runs (44 atoms, 54 k-points): from 43 s (2 steps) to 86 s (6 steps) on 16 vCPUs (AMD EPYC), summing to 3.4 min.", "r²SCAN DFPT Γ-point phonons with their ground state, 3 runs (44 atoms, 3×3×3 k-mesh): 4.3 to 6.0 min each on 16 vCPUs, summing to 15 min.", "Together these used 4.9 vCPU-hours."]}}